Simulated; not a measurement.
{"formula": "CaTiIr2Al", "space_group": "I-4m2", "property": "plasma frequency and Fermi velocity", "method": {"name": "r²SCAN", "program": "The DFT code and BoltzTraP2 26.3.1", "known_error": "In our tests on 28 metals, its plasma frequencies missed the measured ones by 13% in the median and were mostly too high, most of all in the magnets Fe and FeSn, at 1.7 and 2.6 times the measured."}, "notes": ["BoltzTraP2 interpolated the bands from 187 irreducible k-points. The sums over the Fermi surface are at 300 K, without spin–orbit coupling. The plasma frequency is Drude's, unscreened. All electrons are taken to have one mean free path λ, which isn't calculated. Correlations that make electrons heavier are left out."], "values": {"plasma_frequency_eV": 3.41, "rms_fermi_velocity_1e5_m_per_s": 3.94, "resistivity_times_mean_free_path_1e-16_ohm_m2": 17.9, "lowest_plasma_frequency_eV": 3.35, "highest_plasma_frequency_eV": 3.53, "resistivity_times_mean_free_path_along_best_axis_1e-16_ohm_m2": 15.6, "resistivity_times_mean_free_path_along_worst_axis_1e-16_ohm_m2": 19.3}, "structure": {"cell": {"a": 4.097, "c": 11.091}, "sites": [["Ca", "2a", 0, 0, 0], ["Ti", "2c", 0, 0.5, 0.25], ["Ir", "4e", 0, 0, 0.3841], ["Al", "2d", 0, 0.5, 0.75]], "relaxed_in": "r²SCAN", "starting_structure": "a calculated one from the Alexandria database"}, "ground_state": {"method": "r²SCAN", "program": "dft", "energy_above_hull_meV_per_atom": 25, "magnetic_order": "none"}, "notes_on_the_results": {"notes": ["The plasma frequency is 3.35 eV in the ab plane and 3.53 along c, with a root mean square of 3.41. On their own k-mesh, these sums have 0.53 states per eV and atom at the Fermi level.", "The resistivity times λ is 19.3 × 10⁻¹⁶ Ω m² in the ab plane and 15.6 along c, with a harmonic mean of 17.9."]}, "run_times": {"this_property": ["r²SCAN single point with band energies, 3 runs (5 atoms, 512 k-points): from 10 s (bands at 89 k-points) to 28 s (bands at 320 k-points) on 4 vCPUs (AMD EPYC), summing to 57 s.", "BoltzTraP2, band interpolation and Boltzmann transport, 2 runs (5 atoms, 3 bands): 3 s (89 irreducible k-points) and 3 s (187 irreducible k-points) on 4 vCPUs (Intel Xeon).", "Together these used 4.2 vCPU-minutes."]}}